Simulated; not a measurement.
{"formula": "Mg9InSn2", "space_group": "P4/mmm", "property": "electric field gradients and quadrupole couplings", "method": {"name": "r²SCAN", "program": "dft", "known_error": "In our tests on 74 crystals, 83 quadrupole couplings of various elements lay typically 10% from the measured ones, and within 25% four times in five, though small ones can be far off."}, "notes": ["The gradients are for atoms at rest. Vzz is the tensor's principal value of largest size. A coupling is the size of eQVzz/h, for the isotope's tabulated quadrupole moment Q (Stone, IAEA, INDC(NDS)-0833, 2021). A site's number counts its element's sites in the structure's order.", "Spin–orbit coupling is left out, which can move the gradients at and beside In and Sn. In our tests it moved some heavy elements' by next to nothing, and Bi's in Bi₂Se₃ by over half."], "caution": "Some of these results are doubtful; see the notes after them.", "values": {"sites": {"Mg1": {"Vzz_1e21_V_per_m2": -0.06, "asymmetry": 0.0, "isotope": "25Mg", "quadrupole_coupling_size_MHz": 0.308, "highest_NQR_line_MHz": 0.092}, "Mg2": {"Vzz_1e21_V_per_m2": -0.28, "asymmetry": 0.01, "isotope": "25Mg", "quadrupole_coupling_size_MHz": 1.34, "highest_NQR_line_MHz": 0.402}, "Mg3": {"Vzz_1e21_V_per_m2": -0.29, "asymmetry": 0.0, "isotope": "25Mg", "quadrupole_coupling_size_MHz": 1.4, "highest_NQR_line_MHz": 0.419}, "Mg4": {"Vzz_1e21_V_per_m2": null}, "In": {"Vzz_1e21_V_per_m2": -2.04, "asymmetry": 0.0, "Vzz_axis": "along c", "isotope": "115In", "quadrupole_coupling_size_MHz": 38.1, "highest_NQR_line_MHz": 6.35}, "Sn": {"Vzz_1e21_V_per_m2": 0.89, "asymmetry": 0.0}}}, "structure": {"cell": {"a": 4.458, "c": 13.364}, "sites": [["Mg", "1a", 0, 0, 0], ["Mg", "2e", 0, 0.5, 0.5], ["Mg", "2g", 0, 0, 0.3333], ["Mg", "4i", 0, 0.5, 0.166], ["In", "1c", 0.5, 0.5, 0], ["Sn", "2h", 0.5, 0.5, 0.3331]], "relaxed_in": "r²SCAN", "starting_structure": "a calculated one from the Alexandria database"}, "ground_state": {"method": "r²SCAN", "program": "dft", "energy_above_hull_meV_per_atom": 38, "magnetic_order": "none"}, "notes_on_the_results": {"notes": ["In 10²¹ V/m², Vzz comes out as −0.2 (asymmetry 0.28) at Mg4. That isn't given as a value, since it changes much with the k-points.", "By Löwdin's projections, In's p orbital along the axis of Vzz holds 1.24 electrons, and the two across it 1.20 each on average. These counts move charge from anions to cations, so they compare only between sites with like neighbours, and to about 0.03 electron. In our tests an imbalance of under 0.2 electron followed the gradient poorly.", "At Mg1, Mg2, Mg3 and Sn, a coarser mesh of k-points may change the gradient by up to a quarter, or by 0.04 × 10²¹ V/m² where it is small."]}, "run_times": {"this_property": ["r²SCAN single point with electric field gradients (12 atoms, 726 k-points): 9 s on 16 vCPUs (AMD EPYC).", "r²SCAN single point with electric field gradients (12 atoms, 324 k-points): 15 s on 4 vCPUs (AMD EPYC).", "r²SCAN single point (12 atoms, 324 k-points): 20 s on 4 vCPUs (AMD EPYC).", "Together these used 4.7 vCPU-minutes."]}}